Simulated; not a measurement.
{"formula": "Mg2InVO6", "space_group": "R3", "property": "effective masses", "method": {"name": "r²SCAN without spin–orbit coupling or phonons, as the bare bands' conductivity masses, averaged over each edge's carriers at 300 K", "program": "The DFT code and BoltzTraP2 26.3.1", "known_error": "In our tests against HSE06 with spin–orbit coupling, r²SCAN's mean masses were 8% off for the electrons of 12 semiconductors and 13% off for the holes of nine, which were mostly too light."}, "notes": ["A carrier's mass is the harmonic mean over directions.", "The distance to the next band is the least at one k-point, among the states within 0.1 eV of the edge.", "Coordinates of k are in the reciprocal axes of the conventional cell.", "The remaining notes are on the crystal's structure and ground state.", "In our tests on thirteen oxides of pentavalent V, the gap in r²SCAN was from 13% narrower than the measured one to 30% wider, and more often wider."], "structure": {"cell": {"a": 5.16, "c": 13.819}, "sites": [["Mg", "3a", 0, 0, 0], ["Mg", "3a", 0, 0, 0.4955], ["In", "3a", 0, 0, 0.7158], ["V", "3a", 0, 0, 0.2069], ["O", "9b", 0.0104, 0.3711, 0.9304], ["O", "9b", 0.0117, 0.7209, 0.1054]], "relaxed_in": "r²SCAN", "starting_structure": "a calculated one from the Alexandria database"}, "values": {"electron_mass_mₑ": 2.8, "electron_masses_by_direction_mₑ": {"in the ab plane": 2.5, "along c": 4.1}, "electron_density_of_states_mass_mₑ": 5.8, "effective_density_of_conduction_states_at_300_K_per_cm3": 3.5e+20, "conduction_bottom_at": "zone-boundary point k = (0, 0, 1.5)", "distance_to_the_next_conduction_band_eV": 0.23, "hole_mass_mₑ": 2.2, "hole_masses_by_direction_mₑ": {"in the ab plane": 1.6, "along c": 6.1}, "hole_density_of_states_mass_mₑ": 3.8, "effective_density_of_valence_states_at_300_K_per_cm3": 1.9e+20, "valence_top_at": "near k = (0, 0, 0.71)", "distance_to_the_next_valence_band_eV": 0.0}, "ground_state": {"method": "r²SCAN", "program": "dft", "energy_above_hull_meV_per_atom": 102, "magnetic_order": "none"}, "run_times": {"this_property": ["r²SCAN single point with band energies, 2 runs (10 atoms, 98 k-points): 6 s (bands at 1 k-point) and 11 s (bands at 78 k-points) on 4 vCPUs (AMD EPYC).", "r²SCAN single point with band energies, 4 runs (10 atoms, 98 k-points): from 7 s (bands at 260 k-points) to 17 s (bands at 320 k-points) on 16 vCPUs (AMD EPYC), summing to 45 s.", "BoltzTraP2, band interpolation and Boltzmann transport (10 atoms, 5 bands, 595 irreducible k-points): 18 s on 4 vCPUs (Intel Xeon).", "Together these used 14 vCPU-minutes."]}}